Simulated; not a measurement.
{"formula": "VO(PO4)", "space_group": "P4/n", "property": "lattice thermal conductivity", "of": {"temperature_K": 300}, "method": {"name": "the phonons' Boltzmann equation with three-phonon, four-phonon and isotope scattering, and wave-like tunnelling between branches, on forces from r²SCAN+rVV10", "program": "The DFT code, phono3py 4.13 and FourPhonon 1.3, with our own scripts for the force constants", "known_error": "In our test of r²SCAN+rVV10 near 300 K on 14 crystals of layers or chains, and none of molecules, it was typically a factor of 1.4 from the measured value, and mostly too high."}, "notes": ["The crystal is taken as perfectly ordered, and any mixing of its elements on one kind of site, as in a solid solution, would usually lower the conductivity, and greatly if their masses differ widely.", "The conductivity is a mean over directions, for the perfect lattice as it is at 0 K, whether or not that survives to this temperature.", "The force constants were fitted to the forces in 100 randomly displaced supercells, with Born charges found by perturbation theory with r²SCAN.", "Across weak bonds the value is the least sure: in three layered crystals, other random supercells moved it by 11 to 24%, and the ratio of the best direction to the worst by up to 37%.", "The strongest bonds set the cubic forces' share, which says little of a loosely held atom.", "The carriers' medians are weighted by the heat that each mode carries, and that of the free path needn't be the product of the other two. These medians follow whichever modes still carry the heat, so more scattering can raise them.", "The carriers' speed along a direction is only its part that way, and the figures that name no direction are of the mean.", "Branches are counted from the lowest at each wavevector.", "The phonons' mesh has 539 wavevectors, and a listed mode's share of the heat is that of all its equivalent wavevectors together. The modes nearest Γ also stand for the longer waves that the mesh misses, so their shares, and those of the lowest frequencies, depend on the mesh.", "Tunnelling between branches is in the conductivity, and is left out of the shares of the heat and of the medians.", "The grains' walls are taken to scatter every phonon. The values by axis within one grain have the bulk crystal's tunnelling.", "An element's sites are numbered in the order in which the structure lists them.", "Wavevectors q are in the reciprocal axes of the conventional cell.", "The remaining notes are on the crystal's structure and ground state.", "The gap in r²SCAN+rVV10 is typically 20 to 30% too narrow, by our tests."], "values": {"conductivity_W_per_m_K": 10, "conductivity_by_axis_W_per_m_K": {"a": 14, "b": 14, "c": 2.9}, "isotopically_pure_conductivity_W_per_m_K": 10, "conductivity_in_100_nm_grains_W_per_m_K": 7.9, "conductivity_by_axis_within_one_100_nm_grain_W_per_m_K": {"a": 11, "b": 11, "c": 2.1}, "frequency_below_which_heat_is_carried_in_100_nm_grains_cm-1": {"50%": 135, "90%": 366}, "percent_of_heat_by_the_lowest_three_branches_in_100_nm_grains": 39, "lattice_thermal_diffusivity_mm2_per_s": 4.3, "isochoric_heat_capacity_MJ_per_m3_K": 2.34, "heat_carriers": {"median_free_path_nm": 12, "median_speed_km_per_s": 3.2, "median_lifetime_ps": 4.0, "percent_of_heat_capacity_that_carries_half_the_heat": 5.3}, "heat_carriers_along_the_best_direction": {"median_speed_km_per_s": 2.7, "median_lifetime_ps": 3.7, "percent_of_heat_capacity_that_carries_half_the_heat": 3.5}, "heat_carriers_along_the_worst_direction": {"median_speed_km_per_s": 2.0, "median_lifetime_ps": 9.4, "percent_of_heat_capacity_that_carries_half_the_heat": 0.6}, "frequency_below_which_heat_is_carried_cm-1": {"50%": 117, "90%": 333}, "percent_of_heat_by_frequency_cm-1": {"0 to 50": 17, "50 to 100": 27, "100 to 150": 20, "150 to 200": 14, "200 to 250": 6, "250 to 300": 6, "300 to 350": 1, "350 to 400": 3, "400 to 450": 1, "over 450": 5}, "percent_of_heat_by_branch": {"1": 20, "2": 22, "3": 7, "4": 5, "5": 5, "6": 7, "7 to 42": 35}, "modes_that_carry_the_most_heat": [{"branch": 2, "at": "q = (1/7, 0, 0)", "equivalent_wavevectors": 4, "frequency_cm-1": 37, "speed_km_per_s": 4.6, "lifetime_ps": 70, "percent_of_heat": 5.7}, {"branch": 2, "at": "q = (1/7, 0, 1/11)", "equivalent_wavevectors": 8, "frequency_cm-1": 42, "speed_km_per_s": 4.3, "lifetime_ps": 39, "percent_of_heat": 4.5}, {"branch": 1, "at": "q = (1/7, 0, 0)", "equivalent_wavevectors": 4, "frequency_cm-1": 22, "speed_km_per_s": 3.1, "lifetime_ps": 44, "percent_of_heat": 1.6}, {"branch": 1, "at": "q = (1/7, 1/7, 0)", "equivalent_wavevectors": 4, "frequency_cm-1": 33, "speed_km_per_s": 3.3, "lifetime_ps": 31, "percent_of_heat": 1.1}, {"branch": 2, "at": "q = (1/7, 0, 2/11)", "equivalent_wavevectors": 8, "frequency_cm-1": 54, "speed_km_per_s": 3.4, "lifetime_ps": 18, "percent_of_heat": 1.0}, {"branch": 1, "at": "q = (1/7, 0, 1/11)", "equivalent_wavevectors": 8, "frequency_cm-1": 33, "speed_km_per_s": 3.1, "lifetime_ps": 18, "percent_of_heat": 1.0}, {"branch": 2, "at": "q = (1/7, 1/7, 1/11)", "equivalent_wavevectors": 8, "frequency_cm-1": 62, "speed_km_per_s": 4.5, "lifetime_ps": 7.4, "percent_of_heat": 1.0}, {"branch": 2, "at": "q = (2/7, 0, 1/11)", "equivalent_wavevectors": 8, "frequency_cm-1": 71, "speed_km_per_s": 3.5, "lifetime_ps": 15, "percent_of_heat": 0.9}], "heat_capacity_weighted_anharmonic_linewidth_percent_of_frequency": 1.4, "cubic_forces_at_classical_thermal_displacements_percent_of_harmonic": 13, "four_phonon_percent_of_heat_carrying_phonons_scattering": 14, "tunnelling_percent_of_conductivity": 3}, "structure": {"origin_choice": 2, "cell": {"a": 6.16, "c": 4.156}, "sites": [["V", "2c", 0.25, 0.25, 0.1235], ["P", "2a", 0.25, 0.75, 0], ["O", "2c", 0.25, 0.25, 0.7458], ["O", "8g", 0.0486, 0.7272, 0.7845]], "relaxed_in": "r²SCAN+rVV10", "starting_structure": "a calculated one from the Materials Project"}, "ground_state": {"method": "r²SCAN+rVV10", "program": "dft", "energy_above_hull_meV_per_atom": 21, "magnetic_order": "none"}, "notes_on_the_results": {"notes": ["The conductivity would be 22% higher without four-phonon scattering, and 3% lower in the relaxation-time approximation.", "Our own correction for the longest sound waves, which phono3py's mesh samples poorly, gives 8% of the conductivity.", "Tunnelling isn't calculated again for the mean values without four-phonon scattering, with one isotope of each element and in grains, but is held at 0.32 W/(m K).", "By the fitted force constants, the lowest optical mode at Γ is 81 cm⁻¹, moving the atoms mostly perpendicular to c, with 100% of its kinetic energy on O (100% on O2); and the lowest mode of the waves that double the cell, at Z, is 70 cm⁻¹, moving the atoms mostly perpendicular to c, with 48% of its kinetic energy on O (46% on O2), 29% on V and 22% on P.", "A separate calculation of its harmonic spectrum, by frozen waves, found no imaginary mode at its own wavevectors.", "The remaining notes are on the crystal's structure and ground state.", "The crystal lies 21 meV per atom above another structure of this formula, one from the Materials Project in space group P4/n too but with its atoms arranged differently."]}, "run_times": {"this_property": ["Drawing of randomly displaced supercells: 2 s on 4 vCPUs (AMD EPYC).", "r²SCAN+rVV10 single point, 104 runs: from 8 s (42 atoms, 18 k-points) to 29 s (70 atoms, 3×3×3 k-mesh) on 16 vCPUs (AMD EPYC), summing to 23 min.", "r²SCAN DFPT permittivity and Born charges with their ground state (14 atoms, 90 k-points, further k-points of its own for the field's response): 10 s on 16 vCPUs (AMD EPYC).", "phono3py and FourPhonon, phonon Boltzmann transport with three-phonon scattering and randomly sampled four-phonon processes, after a fit of force constants to given forces (14 atoms, 539 three-phonon q-points): 5.3 min on 16 vCPUs (AMD EPYC).", "Together these used 7.6 vCPU-hours."]}}